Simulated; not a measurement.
{"formula": "CuCoGeS4", "space_group": "Imma", "property": "infrared spectrum", "method": {"name": "r²SCAN, from the harmonic vibrations at Γ and the Born charges", "program": "dft", "known_error": "In our tests of r²SCAN on 200 measured infrared and Raman lines of 41 crystals, half of the frequencies were within 1.6% and nine in ten within 7%, soft ones worst, but no intensity was compared with a measurement."}, "notes": ["By symmetry, the optical modes are 5Ag + 2B1g + 4B2g + 4B3g, seen in Raman spectra alone; 8B1u + 6B2u + 6B3u, seen in infrared spectra alone; and 4Au, seen in neither.", "Only a few kinds of bond are examined in naming a mode's motion, so it may also stretch others.", "The lines are at their harmonic, transverse frequencies. Stability away from Γ wasn't calculated. Intensities are areas, averaged over directions and for a mole of the formula as it's written. A relative one has the largest as 100, and is null where symmetry forbids the line. Brackets give the direction of the field that is absorbed. Only the main shares of the kinetic energy are given.", "The remaining notes are on the crystal's structure and ground state.", "r²SCAN puts Cu's and Ag's filled d levels too high, so such a compound's gap is typically 0.6 to 1.1 eV too narrow, and can close."], "values": {"infrared_active_lines": 20, "strongest_line_cm-1": 221, "its_intensity_km_per_mol": 179, "total_intensity_km_per_mol": 1033, "highest_polar_longitudinal_frequency_cm-1": 417, "lines": [{"frequency_cm-1": 107, "symmetry": "Au", "relative_intensity": null, "raman_active": false, "kinetic_energy": "Ge 81%"}, {"frequency_cm-1": 113, "symmetry": "B2u (∥ b)", "relative_intensity": 41, "raman_active": false, "kinetic_energy": "Ge 51%, Cu 33%"}, {"frequency_cm-1": 117, "symmetry": "B3g", "relative_intensity": null, "raman_active": true, "kinetic_energy": "Cu 89%"}, {"frequency_cm-1": 122, "symmetry": "Ag", "relative_intensity": null, "raman_active": true, "kinetic_energy": "Cu 91%"}, {"frequency_cm-1": 123, "symmetry": "B2g", "relative_intensity": null, "raman_active": true, "kinetic_energy": "Cu 91%"}, {"frequency_cm-1": 125, "symmetry": "B2u (∥ b)", "relative_intensity": 0, "raman_active": false, "kinetic_energy": "Ge 49%, Cu 23%, S 18%"}, {"frequency_cm-1": 129, "symmetry": "B1u (∥ c)", "relative_intensity": 1, "raman_active": false, "kinetic_energy": "Cu 61%, Ge 17%"}, {"frequency_cm-1": 139, "symmetry": "B3u (∥ a)", "relative_intensity": 0, "raman_active": false, "kinetic_energy": "Cu 61%, S 19%"}, {"frequency_cm-1": 149, "symmetry": "B3u (∥ a)", "relative_intensity": 12, "raman_active": false, "kinetic_energy": "Co 41%, S 36%, Ge 17%"}, {"frequency_cm-1": 195, "symmetry": "B1u (∥ c)", "relative_intensity": 35, "raman_active": false, "kinetic_energy": "Ge 72%"}, {"frequency_cm-1": 206, "symmetry": "Au", "relative_intensity": null, "raman_active": false, "kinetic_energy": "Co 50%, S 36%"}, {"frequency_cm-1": 221, "symmetry": "B2u (∥ b)", "relative_intensity": 100, "raman_active": false, "kinetic_energy": "Ge 43%, Cu 22%, Co 20%"}, {"frequency_cm-1": 236, "symmetry": "B1u (∥ c)", "relative_intensity": 39, "raman_active": false, "kinetic_energy": "Ge 37%, Co 35%"}, {"frequency_cm-1": 238, "symmetry": "B1g", "relative_intensity": null, "raman_active": true, "kinetic_energy": "S 100%"}, {"frequency_cm-1": 241, "symmetry": "B3u (∥ a)", "relative_intensity": 36, "raman_active": false, "kinetic_energy": "S 34%, Ge 33%, Co 23%"}, {"frequency_cm-1": 263, "symmetry": "B1g", "relative_intensity": null, "raman_active": true, "kinetic_energy": "S 100%", "motion": "stretches Co–S"}, {"frequency_cm-1": 264, "symmetry": "B2g", "relative_intensity": null, "raman_active": true, "kinetic_energy": "S 99%", "motion": "stretches Co–S"}, {"frequency_cm-1": 265, "symmetry": "B3g", "relative_intensity": null, "raman_active": true, "kinetic_energy": "S 100%"}, {"frequency_cm-1": 273, "symmetry": "B2u (∥ b)", "relative_intensity": 80, "raman_active": false, "kinetic_energy": "S 78%, Ge 19%"}, {"frequency_cm-1": 286, "symmetry": "B3g", "relative_intensity": null, "raman_active": true, "kinetic_energy": "S 91%", "motion": "stretches Cu–S"}, {"frequency_cm-1": 288, "symmetry": "Ag", "relative_intensity": null, "raman_active": true, "kinetic_energy": "S 98%", "motion": "stretches Co–S"}, {"frequency_cm-1": 291, "symmetry": "B1u (∥ c)", "relative_intensity": 73, "raman_active": false, "kinetic_energy": "Co 45%, Ge 35%, S 20%"}, {"frequency_cm-1": 301, "symmetry": "B2g", "relative_intensity": null, "raman_active": true, "kinetic_energy": "S 94%"}, {"frequency_cm-1": 307, "symmetry": "Ag", "relative_intensity": null, "raman_active": true, "kinetic_energy": "S 95%"}, {"frequency_cm-1": 314, "symmetry": "Au", "relative_intensity": null, "raman_active": false, "kinetic_energy": "S 54%, Co 45%", "motion": "stretches Co–S"}, {"frequency_cm-1": 324, "symmetry": "B1u (∥ c)", "relative_intensity": 6, "raman_active": false, "kinetic_energy": "S 81%, Co 18%", "motion": "stretches Co–S"}, {"frequency_cm-1": 325, "symmetry": "B3u (∥ a)", "relative_intensity": 15, "raman_active": false, "kinetic_energy": "S 56%, Co 36%", "motion": "stretches Co–S"}, {"frequency_cm-1": 327, "symmetry": "Au", "relative_intensity": null, "raman_active": false, "kinetic_energy": "S 95%"}, {"frequency_cm-1": 332, "symmetry": "B2u (∥ b)", "relative_intensity": 43, "raman_active": false, "kinetic_energy": "S 59%, Co 35%", "motion": "stretches Co–S"}, {"frequency_cm-1": 333, "symmetry": "B1u (∥ c)", "relative_intensity": 0, "raman_active": false, "kinetic_energy": "S 65%, Co 31%", "motion": "stretches Co–S"}, {"frequency_cm-1": 338, "symmetry": "B3u (∥ a)", "relative_intensity": 21, "raman_active": false, "kinetic_energy": "S 50%, Co 49%", "motion": "stretches Co–S"}, {"frequency_cm-1": 355, "symmetry": "Ag", "relative_intensity": null, "raman_active": true, "kinetic_energy": "S 98%"}, {"frequency_cm-1": 361, "symmetry": "B3g", "relative_intensity": null, "raman_active": true, "kinetic_energy": "S 98%"}, {"frequency_cm-1": 361, "symmetry": "B2g", "relative_intensity": null, "raman_active": true, "kinetic_energy": "S 98%", "motion": "stretches Co–S and Cu–S"}, {"frequency_cm-1": 374, "symmetry": "B3u (∥ a)", "relative_intensity": 54, "raman_active": false, "kinetic_energy": "S 66%, Co 18%", "motion": "stretches Cu–S and Co–S"}, {"frequency_cm-1": 376, "symmetry": "B2u (∥ b)", "relative_intensity": 16, "raman_active": false, "kinetic_energy": "S 76%", "motion": "stretches Cu–S and Co–S"}, {"frequency_cm-1": 381, "symmetry": "B1u (∥ c)", "relative_intensity": 5, "raman_active": false, "kinetic_energy": "S 62%, Co 28%", "motion": "stretches Co–S and Cu–S"}, {"frequency_cm-1": 417, "symmetry": "Ag", "relative_intensity": null, "raman_active": true, "kinetic_energy": "S 100%", "motion": "stretches Cu–S"}, {"frequency_cm-1": 417, "symmetry": "B1u (∥ c)", "relative_intensity": 0, "raman_active": false, "kinetic_energy": "S 93%", "motion": "stretches Cu–S"}]}, "structure": {"cell": {"a": 6.868, "b": 6.904, "c": 9.647}, "sites": [["Cu", "4e", 0, 0.25, 0.6311], ["Co", "4c", 0.25, 0.25, 0.25], ["Ge", "4a", 0, 0, 0], ["S", "8h", 0, 0.0291, 0.2451], ["S", "8i", 0.2424, 0.25, 0.0147]], "relaxed_in": "r²SCAN", "starting_structure": "a calculated one from the Alexandria database"}, "ground_state": {"method": "r²SCAN", "program": "dft", "energy_above_hull_meV_per_atom": 0, "magnetic_order": "none"}, "notes_on_the_results": {"notes": ["The Born charges, as means over directions and each element's atoms, are 0.05 for Cu, −0.25 for Co, 3.70 for Ge and −0.88 for S. A line's dipole needn't follow from the mean Born charges, since their principal values run from −0.79 to 0.63 for Co, from 2.24 to 5.69 for Ge and from −1.60 to 0.10 for S."]}, "run_times": {"this_property": ["r²SCAN DFPT Γ-point phonons, permittivity and Born charges with their ground state (14 atoms, 192 k-points, further k-points of its own for the field's response): 2.3 min on 16 vCPUs (AMD EPYC)."]}}